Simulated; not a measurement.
{"formula": "Pd6Te", "space_group": "R-3m", "property": "surface energy and work function", "of": {"face": "(1 0 -1 1)", "terminations": ["Te, with Pd at 0.53 Å beneath it as cut", "Pd, with Pd at 0.56 Å, Pd at 1.11 Å and Pd at 1.63 Å beneath it as cut"]}, "method": {"name": "r²SCAN on a slab", "program": "dft", "known_error": "In our r²SCAN tests, work functions were 0.2 eV too low on average and up to 0.7 (37 faces of 16 crystals), and five elements' mean surface energies within 21% of measurement; compounds' are untested."}, "notes": ["The surface stress is rough: in our test on one face of a metal, it went from 0.8 to 1.9 N/m with the mesh and the thickness.", "The cut breaks 44.5 Pd–Pd (2.71 to 3.16 Å) and 13.7 Pd–Te (2.69 to 2.73 Å) bonds per nm², for the two new faces together.", "The slab's two sides differ, so its energy and stress are their means, and any pair of numbers is in the order of the terminations.", "The slab is bare and stoichiometric. A learned potential (PET-OMat) chose its cut and starting positions, from which r²SCAN relaxed it, with its middle held. A reconstruction may have been missed, and no other thickness was tried.", "The values leave out spin–orbit coupling."], "values": {"mean_surface_energy_J_per_m2": 1.31, "work_function_eV": [4.7, 4.77], "mean_tensile_surface_stress_averaged_over_directions_N_per_m": 1.5, "outer_atoms_move_out_from_slab_middle_A": [{"Te": -0.18}, {"Pd": -0.28}]}, "structure": {"cell": {"a": 4.487, "c": 19.151}, "sites": [["Pd", "6c", 0, 0, 0.1403], ["Pd", "6c", 0, 0, 0.2876], ["Pd", "6c", 0, 0, 0.4327], ["Te", "3a", 0, 0, 0]], "relaxed_in": "r²SCAN", "starting_structure": "a calculated one from the Alexandria database", "slab": {"atoms": 28, "thickness_A": 15.2, "surface_cell": {"a": 4.49, "b": 6.89, "gamma": 109.0}}}, "ground_state": {"method": "r²SCAN", "program": "dft", "energy_above_hull_meV_per_atom": 43, "magnetic_order": "none"}, "notes_on_the_results": {"notes": ["Another cut of this face gives 1.29 J/m²."]}, "run_times": {"this_property": ["The learned potential PET-OMat, first guess at the structure, which DFT may not use (7 atoms): 9 s on 4 vCPUs (AMD EPYC).", "The learned potential PET-OMat, screening and relaxations of candidate slabs, 3 runs (at most 112 atoms): from 71 s (1 face) to 2.8 min (16 faces) on 16 vCPUs, summing to 5.3 min.", "r²SCAN relaxation in a fixed cell (14 atoms, 81 k-points, cell with vacuum, 4 steps): 18 s on 4 vCPUs (AMD EPYC 9R45).", "r²SCAN relaxation in a fixed cell (28 atoms, 45 k-points, cell with vacuum, 4 steps): 30 s on 16 vCPUs (AMD EPYC).", "r²SCAN single point, 4 runs: from 32 s (7 atoms, 1,859 k-points) to 2.0 min (28 atoms, 91 k-points, cell with vacuum) on 4 vCPUs (Intel Xeon), summing to 5.0 min.", "r²SCAN single point (14 atoms, 1,001 k-points): 63 s on 16 vCPUs (AMD EPYC).", "r²SCAN relaxation in a fixed cell, 3 runs (cell with vacuum): from 69 s (28 atoms, 54 k-points, 4 steps) to 5.4 min (56 atoms, 30 k-points, 7 steps) on 16 vCPUs (Intel Xeon), summing to 8.8 min.", "r²SCAN single point, 3 runs (cell with vacuum): from 62 s to 3.2 min (both of those: 28 atoms, 104 k-points) on 16 vCPUs, summing to 6.0 min.", "r²SCAN single point, 2 runs: 3.8 min (7 atoms, 1,872 k-points) and 3.8 min (14 atoms, 1,008 k-points) on 4 vCPUs.", "Together these used 6.6 vCPU-hours.", "These runs were for 5 cuts of its faces together."]}}